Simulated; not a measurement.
{"material": "A free film of tetragonal (P4₂/nmc) HfO2 with (101) faces, 6 layers of cations thick, at its crystal's own lattice, bare, doped with 1 × (1 N for O and 1 F for O) in the cell", "series": ["A free film of tetragonal (P4₂/nmc) HfO2 with (101) faces, 6 layers of cations thick, at its crystal's own lattice, bare, doped with 1 × (a dopant's neutral group) in the cell. What changes is the dopant.", "A free film of HfO2, 6 layers of cations thick, with 4 in each, at its crystal's own lattice, doped with 1 × (1 N for O and 1 F for O) in the cell. What changes is the phase and its face.", "A free film of a compound in the phase tetragonal (P4₂/nmc) with (101) faces, 6 layers of cations thick, at its crystal's own lattice, bare, doped with 1 × (1 N for O and 1 F for O) in the cell. What changes is the compound."], "method": "Plane-wave PAW DFT in VASP 6.6.1, with static nuclei and a 600 eV cutoff, on a neutral periodic film of Hf24O46NF with 14 Å of vacuum and a dipole correction. It was cut from the crystal's r²SCAN+rVV10 structure (indexed on a cell of 3.565, 3.565 and 5.157 Å at 90.0°, 90.0° and 90.0°), with a face of 7.131 × 7.212 Å at 60.4°. Energies are on a 1×2 k-mesh that is shifted off Γ. Levels are on a 2×2 one with Γ, which can miss a band's edge, and so are HSE06's energies, as differences from r²SCAN+rVV10's. One-shot HSE06 is HSE06's energy and levels on r²SCAN+rVV10's orbitals, without self-consistency. There is no vibrational energy, substrate or electrode. The cell has 24 cation sites, 4 in each layer, so the dopants aren't dilute. At each depth the learned potential PET-MAD, with an electrostatic term of ours, searched their sites and surroundings, from the undoped film's r²SCAN+rVV10 structure. The dopants stay in the named layers of cations, or for an anion beside them, and anything that only balances their charge may lie about a layer further. The middle is only 2 layers under a face's, so it isn't the bulk. It is both central layers, which dopants may share, so the sign of the vacuum's step there can depend on which the search took. r²SCAN+rVV10 relaxed the lowest few, with every atom free and steps from PET-MAD, and the other functionals' values are single points on the lowest that keeps the phase, or failing that the lowest. For the solution energy the undoped film takes up 1 HF and 1 NH3 and gives off 2 H2O, with molecules as free ones at 0 K. By our own mark, a doped film keeps its phase if the bonds of the half of its cations that lie furthest from the dopants are, as vectors, within 0.16 Å of the undoped film's on average.", "known_errors": ["r²SCAN+rVV10's segregation energies, against 4 estimated from annealed surfaces (Y in ZrO2 and Al2O3, Ca in MgO and Mg in Al2O3): 143% off on average (our mark is 50%), and 3 are too large in size; 4 of 4 have the right sign. This missed our marks. Their trends across dopants, and the solution energies, are unchecked.", "The crystals' ionisation energies in HSE06, one-shot or self-consistent, against 9 from photoemission on oxides and GaN: 7% off on average (our mark is 10%), and 3 are too large in size; the changes between them are 71% off (mark 50%), and 24 of 27 go the right way. This missed our marks.", "A search with twice the effort, from another seed, found a lower form, by over 0.05 eV a cell, in 3 of 35 of the dopants' depths that keep their phase. The largest gain was 1.05 eV a cell, or 70% of their mean solution energy.", "In PBEsol, Quantum ESPRESSO's energies for each area differ from VASP's by 1.1% on average, in 82 of our bare films.", "On average over the 348 of our bare HfO2 films that had both, one-shot HSE06 differs from self-consistent HSE06 by 0.3% in the energy for each area, +0.05 eV (+0.6%) in the ionisation energy and +0.13 eV (+2.5%) in the gap.", "Another code, our DFT code, with its own PAW files, puts the polar, antipolar and tetragonal crystals' r²SCAN+rVV10 energies over the monoclinic's within 2.1 meV per cation of VASP's, and within 3.5%.", "A dopant's own empty level may be further off. One-shot gaps are wider than self-consistent ones by 10% in TiO2, 32% in CeO2, and within 5% of them in our other compounds that had both.", "A doped film often has several nearly tied forms, and which is lowest can change the vacuum's step by 1 eV, or as much as its whole size."], "doubts": ["Some of these results are doubtful; see the notes after them."], "thickness_at_the_crystal's_density_nm": 1.76, "segregation_energy_eV_per_N": {"about": "The film's energy with the dopants there, over that with them in its middle.", "in the top layer": {"r²SCAN+rVV10": -0.931, "r²SCAN": -0.916, "PBEsol": -0.953, "LDA": -0.985, "one-shot HSE06": -1.003, "methods_agree_on_the_sign": "yes"}, "in the second layer": {"r²SCAN+rVV10": -1.095, "r²SCAN": -1.277, "PBEsol": -1.056, "LDA": -0.831, "one-shot HSE06": -1.434, "methods_agree_on_the_sign": "yes"}}, "about_the_edges": "Against the vacuum beside each face. The film's own edges are its last filled and first empty levels, wherever in the film they lie.", "the_undoped_film's_own_edges_eV": {"r²SCAN+rVV10": {"top": {"ionisation_energy": 7.16, "electron_affinity": 2.4}, "bottom": {"ionisation_energy": 7.15, "electron_affinity": 2.4}, "gap": 4.76}, "one-shot HSE06": {"top": {"ionisation_energy": 7.91, "electron_affinity": 1.93}, "bottom": {"ionisation_energy": 7.9, "electron_affinity": 1.93}, "gap": 5.97}}, "about_the_sites": "Coordinations are Hoppe's effective ones, with their weighted bond lengths, and charges are Bader's.", "with_the_dopants": {"in the top layer": {"search": "PET-MAD relaxed 658 starts, of which 249 left the phase, and r²SCAN+rVV10 relaxed 4. The others ended -0.93 (out of the phase), -0.92 (out of the phase) and -0.72 (out of the phase) eV from this one.", "r²SCAN+rVV10_change_in_the_bonds_far_from_them_A": 0.01, "that_change_in_each_layer_from_the_top_A": [0.22, 0.08, 0.02, 0.01, 0.0, 0.01], "solution_energy_eV_per_N": {"r²SCAN+rVV10": 1.112, "r²SCAN": 1.097, "PBEsol": 0.939, "LDA": 0.991, "one-shot HSE06": 0.924, "methods_agree_on_the_sign": "yes"}, "change_from_the_undoped_film_in_the_top's_vacuum_over_the_bottom's_eV": {"r²SCAN+rVV10": -0.31, "r²SCAN": -0.31, "PBEsol": -0.27, "LDA": -0.26}, "the_film's_own_edges_eV": {"r²SCAN+rVV10": {"top": {"ionisation_energy": 6.85, "electron_affinity": 2.15}, "bottom": {"ionisation_energy": 7.16, "electron_affinity": 2.46}, "gap": 4.7}, "one-shot HSE06": {"top": {"ionisation_energy": 7.5, "electron_affinity": 1.69}, "bottom": {"ionisation_energy": 7.8, "electron_affinity": 2.0}, "gap": 5.8}}, "r²SCAN+rVV10_sites": [{"what": "N", "depth_under_the_top_layer_A": 0.63, "as": "1 N on 4 cations at 2.08 Å, -1.64 e"}, {"what": "F", "depth_under_the_top_layer_A": -1.21, "distances_to_those_before_A": [4.23], "as": "1 F on 2 cations at 2.35 Å, -0.81 e"}]}, "in the second layer": {"search": "PET-MAD relaxed 574 starts, of which 255 left the phase, and r²SCAN+rVV10 relaxed 6. Of PET-MAD's starts, 2 came from the forms that like dopants or hosts take. The others ended +0.08 (out of the phase), +0.08 (out of the phase), +0.08 (out of the phase), +0.08 (out of the phase) and +0.08 (out of the phase) eV from this one.", "r²SCAN+rVV10_change_in_the_bonds_far_from_them_A": 0.49, "that_change_in_each_layer_from_the_top_A": [0.49, 0.5, 0.49, 0.49, 0.5, 0.5], "solution_energy_eV_per_N": {"r²SCAN+rVV10": 0.948, "r²SCAN": 0.736, "PBEsol": 0.836, "LDA": 1.145, "one-shot HSE06": 0.493, "methods_agree_on_the_sign": "yes"}, "change_from_the_undoped_film_in_the_top's_vacuum_over_the_bottom's_eV": {"r²SCAN+rVV10": -2.39, "r²SCAN": -2.39, "PBEsol": -2.17, "LDA": -2.16}, "the_film's_own_edges_eV": {"r²SCAN+rVV10": {"top": {"ionisation_energy": 4.86, "electron_affinity": 2.16}, "bottom": {"ionisation_energy": 7.25, "electron_affinity": 4.55}, "gap": 2.7}, "one-shot HSE06": {"top": {"ionisation_energy": 5.6, "electron_affinity": 1.74}, "bottom": {"ionisation_energy": 7.99, "electron_affinity": 4.12}, "gap": 3.87}}, "r²SCAN+rVV10_sites": [{"what": "F", "depth_under_the_top_layer_A": 4.14, "as": "1 F on 3 cations at 2.22 Å, -0.81 e"}, {"what": "N", "depth_under_the_top_layer_A": 2.26, "distances_to_those_before_A": [4.21], "as": "1 N on 4 cations at 2.09 Å, -1.64 e"}]}, "in the middle": {"search": "PET-MAD relaxed 642 starts, of which 516 left the phase, and r²SCAN+rVV10 relaxed 5. Of PET-MAD's starts, 2 came from the forms that like dopants or hosts take. The others ended -1.03 (out of the phase), -0.31 (out of the phase), +0.00 and +0.02 eV from this one.", "r²SCAN+rVV10_change_in_the_bonds_far_from_them_A": 0.01, "that_change_in_each_layer_from_the_top_A": [0.01, 0.06, 0.15, 0.05, 0.02, 0.01], "solution_energy_eV_per_N": {"r²SCAN+rVV10": 2.043, "r²SCAN": 2.012, "PBEsol": 1.892, "LDA": 1.976, "one-shot HSE06": 1.927, "methods_agree_on_the_sign": "yes"}, "change_from_the_undoped_film_in_the_top's_vacuum_over_the_bottom's_eV": {"r²SCAN+rVV10": 0.1, "r²SCAN": 0.1, "PBEsol": 0.09, "LDA": 0.09}, "the_film's_own_edges_eV": {"r²SCAN+rVV10": {"top": {"ionisation_energy": 7.13, "electron_affinity": 2.44}, "bottom": {"ionisation_energy": 7.03, "electron_affinity": 2.34}, "gap": 4.69}, "one-shot HSE06": {"top": {"ionisation_energy": 7.87, "electron_affinity": 1.97}, "bottom": {"ionisation_energy": 7.76, "electron_affinity": 1.87}, "gap": 5.9}}, "r²SCAN+rVV10_sites": [{"what": "N", "depth_under_the_top_layer_A": 4.97, "as": "1 N on 4 cations at 2.10 Å, -1.68 e"}, {"what": "F", "depth_under_the_top_layer_A": 6.45, "distances_to_those_before_A": [4.29], "as": "1 F on 3 cations at 2.26 Å, -0.81 e"}]}}, "r²SCAN+rVV10_structure_with_the_dopants_in_the_second_layer": {"cell_A": [[7.131, 0.0, 0.0], [3.565, 6.269, 0.0], [0.0, 0.0, 31.0]], "fractional_positions": {"O": "0.6383 0.3755 0.7735; 0.1083 0.2853 0.7695; 0.0907 0.7656 0.7670; 0.6189 0.7704 0.7522; 0.2972 0.4184 0.7206; 0.2302 0.9545 0.7178; 0.7234 0.0569 0.7156; 0.8690 0.3872 0.7028; 0.9766 0.6845 0.6781; 0.4450 0.6023 0.6752; 0.9646 0.0712 0.6440; 0.6319 0.7329 0.6238; 0.5707 0.2842 0.6207; 0.0548 0.3926 0.6168; 0.3084 0.0023 0.5827; 0.7998 0.9128 0.5804; 0.7590 0.4104 0.5698; 0.3017 0.3943 0.5494; 0.9753 0.0498 0.5274; 0.9101 0.5964 0.5246; 0.3967 0.7000 0.5226; 0.5602 0.0083 0.5133; 0.6558 0.3227 0.4867; 0.1363 0.2346 0.4843; 0.0989 0.7267 0.4743; 0.6459 0.7057 0.4532; 0.3218 0.3642 0.4328; 0.2576 0.9114 0.4310; 0.7413 0.0140 0.4273; 0.9035 0.3253 0.4165; 0.0050 0.6342 0.3911; 0.4776 0.5486 0.3882; 0.4405 0.0455 0.3796; 0.9914 0.0209 0.3591; 0.6664 0.6819 0.3380; 0.6025 0.2236 0.3345; 0.0874 0.3261 0.3309; 0.2503 0.6370 0.3211; 0.8334 0.8621 0.2952; 0.3473 0.9512 0.2951; 0.7838 0.3638 0.2834; 0.3435 0.3305 0.2628; 0.0066 0.0169 0.2414; 0.9631 0.5428 0.2400; 0.4347 0.6362 0.2346; 0.6062 0.9562 0.2265", "Hf": "0.9122 0.1542 0.7459; 0.4048 0.6294 0.7421; 0.9558 0.5932 0.7404; 0.4158 0.0945 0.7339; 0.2733 0.4256 0.6522; 0.7428 0.9555 0.6473; 0.2922 0.9115 0.6461; 0.7692 0.4106 0.6398; 0.6054 0.7613 0.5541; 0.0867 0.2698 0.5503; 0.6301 0.2180 0.5472; 0.1011 0.7285 0.5412; 0.9492 0.0797 0.4570; 0.4289 0.5863 0.4540; 0.9714 0.5325 0.4509; 0.4503 0.0427 0.4493; 0.2967 0.3901 0.3625; 0.7721 0.8994 0.3597; 0.3178 0.8515 0.3546; 0.7906 0.3613 0.3521; 0.1108 0.2313 0.2658; 0.6771 0.1418 0.2623; 0.6386 0.7144 0.2620; 0.1593 0.6743 0.2581", "N": "0.4126 0.0988 0.6677", "F": "0.2226 0.6873 0.6070"}}, "notes_on_the_results": {"doubts": ["The film with the dopants in the top layer is only metastable. Another, in which the bonds far from them change by 0.49 Å, lies 0.93 eV a cell lower in r²SCAN+rVV10. No barrier towards the lower film was calculated, so this one may only rest on a shoulder on the way there.", "PET-MAD hasn't shown that the film with the dopants in the top layer returns to its phase with the host's own atoms put back, so its values may include a lasting rearrangement of the host.", "No film that was relaxed with the dopants in the second layer keeps its phase: the bonds far from them change by 0.49 Å. So the values there, and the segregation energies that count from them, include that rearrangement of the film, and depend on the search.", "The film with the dopants in the middle is only metastable. Another, in which the bonds far from them change by 0.50 Å, lies 1.03 eV a cell lower in r²SCAN+rVV10. No barrier towards the lower film was calculated, so this one may only rest on a shoulder on the way there.", "With the dopants in the middle, a lower form only narrowly fails our mark for keeping the phase, so the values that count from there shouldn't be compared with like films'.", "The undoped film may have such a lower form too, whether or not its own record has found one, so this doesn't show that the dopants cause it."]}, "run_times": ["a crystal's r²SCAN+rVV10 relaxation in VASP, with steps from PET-MAD (12 atoms): 264 s on 8 vCPUs (AMD EPYC).", "a search of the faces with the learned potential PET-MAD, 2 runs (72 atoms): 217 to 561 s each on 16 vCPUs (AMD EPYC).", "a film's r²SCAN+rVV10 relaxation in VASP, with steps from PET-MAD, 20 runs (72 atoms): 742 to 2,391 s each on 16 vCPUs (AMD EPYC, Intel Xeon).", "a search of the dopants' sites with the learned potential PET-MAD, 12 runs (72 atoms): 375 to 962 s each on 32 vCPUs (AMD EPYC, Intel Xeon).", "a film's single points in VASP, in r²SCAN+rVV10, r²SCAN, PBEsol and the LDA, with Bader's charges by critic2, 4 runs (72 atoms): 1,618 to 2,745 s each on 16 vCPUs (AMD EPYC, Intel Xeon).", "a film's one-shot HSE06 single point in VASP, after one in r²SCAN+rVV10, 4 runs (72 atoms): 894 to 1,075 s each on 32 vCPUs (AMD EPYC).", "a crystal's single points in VASP, in r²SCAN+rVV10, r²SCAN, PBEsol and the LDA, with Bader's charges by critic2 (12 atoms): 244 s on 8 vCPUs (AMD EPYC).", "a crystal's one-shot HSE06 single point in VASP, after one in r²SCAN+rVV10 (12 atoms): 234 s on 8 vCPUs (AMD EPYC).", "a molecule's r²SCAN+rVV10 relaxation in VASP, and its single points in the other functionals, 3 runs (2 to 4 atoms): 344 to 496 s each on 16 vCPUs (AMD EPYC, Intel Xeon).", "a search of the dopants' sites with the learned potential PET-MAD, 2 runs (72 atoms): 83 to 231 s each on 8 vCPUs (AMD EPYC)."]}